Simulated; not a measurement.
{"material": "amorphous La₀.₉Tm₀.₁O₁.₅ on AlGaAs₂", "family": "amorphous insulators on silicon, germanium and other cubic channels", "design": {"channel": "AlGaAs2", "host": "La", "guest": "Tm", "share": 0.1, "nitrogen": 0}, "what": "one periodic stack of amorphous La₀.₉Tm₀.₁O₁.₅ and AlGaAs₂(001), with two interfaces", "formula": "Al24Ga24La43Tm5As40O84", "method": "A stack is periodic, with two abrupt interfaces on AlGaAs₂(001), and has no native oxide, interlayer, hydrogen or fixed charge. Both of the channel's faces end in Al and Ga. The insulator has just enough extra anions to take the electrons of the faces' cut bonds. The channel is an unstrained, ordered cell of eight atoms, and not a random alloy. The insulator was melted and quenched between the faces by the learned potential PET-MAD, with every mass set to 25 u, under restraints that keep the channel whole, its back bonds free of anions, the anions apart and the film unpolarised. Then r²SCAN relaxed it for up to about eight steps at one k-point, with the channel's inner planes held, and lined up the two sides by the potentials at their atoms. The insulator's edges are medians over 6 cells of the glass alone, which PET-MAD quenched and r²SCAN relaxed. They are from PBE0 with 1/ε∞ of exact exchange, in one snapshot of PET-MAD's zero-point and 300 K vibrations. The channel's edges are HSE06's at r²SCAN's lattice, with the valence edge raised as spin–orbit coupling raises r²SCAN's. The code is our DFT code, but for the channel's lattice and spin–orbit shift and the glass's ε∞, which are VASP's.", "check_against_measurements": {"summary": "This method failed its check, against internal photoemission from one group on 12 channels and photoemission from seven groups on silicon. Between channels, a change in the insulator's conduction edge over the channel's valence edge was 0.68 eV off (root mean square), where 0.5 was allowed and predicting no change gives 0.70. A change of insulator was 0.69 eV off for electrons, against 0.64, and 0.87 for holes, against 0.92. Without silica, both were about twice as far off as predicting no change. Against internal photoemission, the conduction edges of insulators other than silica lay 0.5 eV too low on silicon, on average, and 0.5 eV too high on germanium. Barriers for holes were 0.7 eV too high on average, and Al₂O₃'s and HfO₂'s on silicon 0.9 to 2.3 eV too high. Nine of the alloy channels weren't compared, SiGe among them. The channel's gap, which the barrier for electrons subtracts, is unchecked, as are the density, the permittivity and the bonds.", "properties": {}}, "known_limit": "Where our DFT code holds a lanthanide's 4f shell in the core, it uses pslibrary's PAW files with an added f projector. That projector was set by agreement with VASP, so a repeat in VASP isn't wholly independent.", "caveats": ["The potential feels no long-range field, and it sets where the ions near the interface end up, and so the interface's dipole. Melting eight pairs again in r²SCAN moved their mean barriers by up to 0.7 eV, and the standard errors leave that out.", "A stack has a gap if r²SCAN gives it over 0.3 eV at its one k-point. The others are averaged in, and the mean is unsound if they are the majority.", "The learned potential treated Tm as Lu. DFT has Tm with its 4f shell in the core, so the edges leave out any 4f levels.", "By our own rule, a cell is partly crystallised if its cations' strongest Bragg peak is over half a perfect crystal's. Glassy ones have 0.15 to 0.4 of it, and some lie between.", "The hybrid's gaps of these glasses can miss those of real films by about 2 eV either way. Silica's is 9.9 eV against a measured 8.9 (Afanas'ev and Stesmans, 2000)."], "this_stack": {"electron_barrier_ev": 1.195, "hole_barrier_ev": 2.151, "r2scan_gap_at_one_k_point_ev": 2.174}, "mean_of_all_stacks": {"electron_barrier_ev": 1.108, "hole_barrier_ev": 2.237, "percent_with_a_gap": 100.0}, "partly_crystallised": false, "strongest_bragg_peak_of_the_cations": 0.308, "mean_atom_of_the_channel_faces": {"bonds_to_insulator_anions": 2.0, "bonds_to_insulator_cations": 0.062, "bonds_along_the_face": 0.0, "share_with_under_four_bonds": 0.0}, "largest_force_left_ev_angstrom": 0.494, "quench_ps": 13.8, "structure_from_learned_potential": {"lattice_angstrom": [[11.347, 0.0, 0.0], [0.0, 11.347, 0.0], [0.0, 0.0, 33.423]], "sites_fractional": [["Al", 0.0286, 0.0111, 0.4259], ["Ga", 0.2334, 0.2277, 0.4151], ["Al", 0.9783, 0.4757, 0.4274], ["Ga", 0.2545, 0.7633, 0.4236], ["Al", 0.4659, 0.9812, 0.4276], ["Ga", 0.7762, 0.2619, 0.427], ["Al", 0.5215, 0.5265, 0.4236], ["Ga", 0.7334, 0.7388, 0.4285], ["As", 0.1159, 0.3747, 0.38], ["As", 0.3815, 0.1217, 0.3792], ["As", 0.1234, 0.8736, 0.3803], ["As", 0.369, 0.6212, 0.383], ["As", 0.629, 0.3734, 0.3853], ["As", 0.8786, 0.119, 0.3845], ["As", 0.6248, 0.8829, 0.3872], ["As", 0.8756, 0.6262, 0.3867], ["Al", 0.9953, 0.2458, 0.3391], ["Ga", 0.2493, 0.9974, 0.338], ["Al", 0.9973, 0.7472, 0.3401], ["Ga", 0.2473, 0.498, 0.3393], ["Al", 0.5051, 0.2537, 0.3393], ["Ga", 0.7492, 0.0004, 0.3413], ["Al", 0.5, 0.7526, 0.3419], ["Ga", 0.7512, 0.5015, 0.3407], ["As", 0.1246, 0.125, 0.2971], ["As", 0.3754, 0.375, 0.2971], ["As", 0.1246, 0.625, 0.2971], ["As", 0.3754, 0.875, 0.2971], ["As", 0.6246, 0.125, 0.2971], ["As", 0.8754, 0.375, 0.2971], ["As", 0.6246, 0.625, 0.2971], ["As", 0.8754, 0.875, 0.2971], ["Al", 0.0, 0.0, 0.2546], ["Ga", 0.25, 0.25, 0.2546], ["Al", 0.0, 0.5, 0.2546], ["Ga", 0.25, 0.75, 0.2546], ["Al", 0.5, 0.0, 0.2546], ["Ga", 0.75, 0.25, 0.2546], ["Al", 0.5, 0.5, 0.2546], ["Ga", 0.75, 0.75, 0.2546], ["As", 0.1246, 0.375, 0.2122], ["As", 0.3754, 0.125, 0.2122], ["As", 0.1246, 0.875, 0.2122], ["As", 0.3754, 0.625, 0.2122], ["As", 0.6246, 0.375, 0.2122], ["As", 0.8754, 0.125, 0.2122], ["As", 0.6246, 0.875, 0.2122], ["As", 0.8754, 0.625, 0.2122], ["Al", 0.0, 0.25, 0.1697], ["Ga", 0.25, 0.0, 0.1697], ["Al", 0.0, 0.75, 0.1697], ["Ga", 0.25, 0.5, 0.1697], ["Al", 0.5, 0.25, 0.1697], ["Ga", 0.75, 0.0, 0.1697], ["Al", 0.5, 0.75, 0.1697], ["Ga", 0.75, 0.5, 0.1697], ["As", 0.1246, 0.125, 0.1273], ["As", 0.3754, 0.375, 0.1273], ["As", 0.1246, 0.625, 0.1273], ["As", 0.3754, 0.875, 0.1273], ["As", 0.6246, 0.125, 0.1273], ["As", 0.8754, 0.375, 0.1273], ["As", 0.6246, 0.625, 0.1273], ["As", 0.8754, 0.875, 0.1273], ["Al", 0.9994, 0.0022, 0.0848], ["Ga", 0.2503, 0.2499, 0.0845], ["Al", 0.0031, 0.4959, 0.0849], ["Ga", 0.2519, 0.7483, 0.0848], ["Al", 0.5008, 0.0027, 0.0861], ["Ga", 0.7507, 0.2497, 0.0848], ["Al", 0.5025, 0.4968, 0.0847], ["Ga", 0.7518, 0.7491, 0.0865], ["As", 0.12, 0.3659, 0.0395], ["As", 0.3877, 0.1352, 0.0427], ["As", 0.1224, 0.8755, 0.043], ["As", 0.386, 0.6257, 0.0416], ["As", 0.6218, 0.3687, 0.0411], ["As", 0.8828, 0.1331, 0.0404], ["As", 0.6332, 0.8811, 0.0456], ["As", 0.8767, 0.6254, 0.0446], ["Al", 0.9678, 0.2752, 0.9909], ["Ga", 0.2757, 0.9871, 0.0084], ["Al", 0.0179, 0.7251, 0.0019], ["Ga", 0.234, 0.5158, 0.0051], ["Al", 0.529, 0.2278, 0.9929], ["Ga", 0.7386, 0.0211, 0.0035], ["Al", 0.4944, 0.7825, 0.0036], ["Ga", 0.7653, 0.4858, 0.0056], ["O", 0.1897, 0.6479, 0.6182], ["O", 0.6287, 0.12, 0.978], ["La", 0.4905, 0.5242, 0.9426], ["O", 0.3506, 0.3476, 0.6225], ["La", 0.5844, 0.64, 0.5125], ["La", 0.4912, 0.3446, 0.6763], ["Tm", 0.7013, 0.9051, 0.7275], ["O", 0.0167, 0.0109, 0.8818], ["O", 0.7427, 0.0832, 0.7139], ["O", 0.3886, 0.5612, 0.5456], ["La", 0.0207, 0.5356, 0.8155], ["La", 0.0097, 0.7531, 0.6057], ["O", 0.7702, 0.772, 0.4823], ["La", 0.2466, 0.2564, 0.9487], ["La", 0.692, 0.4709, 0.7388], ["O", 0.0529, 0.1825, 0.7129], ["La", 0.7619, 0.2792, 0.5379], ["La", 0.028, 0.9823, 0.9471], ["O", 0.0662, 0.9467, 0.6358], ["La", 0.291, 0.4193, 0.7641], ["O", 0.7279, 0.9609, 0.7907], ["La", 0.9273, 0.0312, 0.688], ["La", 0.2367, 0.997, 0.8631], ["O", 0.5558, 0.695, 0.8048], ["La", 0.4299, 0.1103, 0.7492], ["La", 0.6966, 0.6825, 0.6471], ["O", 0.1378, 0.7646, 0.7043], ["O", 0.4804, 0.2653, 0.5394], ["O", 0.5138, 0.9099, 0.7462], ["La", 0.9985, 0.7305, 0.4954], ["La", 0.2526, 0.914, 0.6684], ["O", 0.1731, 0.6078, 0.8526], ["O", 0.5686, 0.6446, 0.5927], ["O", 0.0205, 0.7469, 0.7932], ["O", 0.3401, 0.077, 0.6343], ["O", 0.8939, 0.36, 0.4485], ["O", 0.8976, 0.3744, 0.5822], ["La", 0.1987, 0.8191, 0.7721], ["La", 0.2022, 0.2211, 0.6622], ["O", 0.1284, 0.6288, 0.9897], ["O", 0.1838, 0.3737, 0.5341], ["O", 0.0636, 0.5221, 0.4674], ["La", 0.9389, 0.69, 0.7263], ["O", 0.3708, 0.6667, 0.9082], ["La", 0.375, 0.6308, 0.8381], ["O", 0.2185, 0.024, 0.539], ["O", 0.6618, 0.4752, 0.6649], ["O", 0.8936, 0.8844, 0.7361], ["O", 0.2157, 0.059, 0.9639], ["O", 0.3421, 0.848, 0.8281], ["O", 0.8427, 0.5711, 0.7768], ["O", 0.5724, 0.2703, 0.7335], ["O", 0.7022, 0.5498, 0.9597], ["O", 0.9701, 0.9305, 0.4647], ["O", 0.6411, 0.2676, 0.6169], ["La", 0.0899, 0.4458, 0.5888], ["La", 0.7938, 0.4156, 0.9096], ["La", 0.8014, 0.9827, 0.4994], ["O", 0.4654, 0.9917, 0.8906], ["Tm", 0.0183, 0.3684, 0.7249], ["O", 0.6829, 0.6987, 0.718], ["La", 0.4767, 0.7063, 0.7323], ["O", 0.9381, 0.8751, 0.5495], ["La", 0.5547, 0.9069, 0.8244], ["O", 0.2411, 0.0107, 0.73], ["O", 0.314, 0.6404, 0.7698], ["O", 0.9605, 0.4112, 0.8691], ["O", 0.3874, 0.4263, 0.822], ["O", 0.2743, 0.4724, 0.953], ["O", 0.4625, 0.2949, 0.9521], ["La", 0.2223, 0.5887, 0.6828], ["O", 0.3817, 0.8774, 0.9881], ["O", 0.8664, 0.3826, 0.9781], ["La", 0.916, 0.9214, 0.8146], ["O", 0.3838, 0.7518, 0.6674], ["O", 0.4579, 0.0469, 0.4751], ["O", 0.4172, 0.5086, 0.71], ["O", 0.464, 0.4762, 0.4687], ["O", 0.7283, 0.0707, 0.5567], ["La", 0.5153, 0.4278, 0.582], ["O", 0.323, 0.2705, 0.7159], ["La", 0.9907, 0.2152, 0.863], ["O", 0.0288, 0.2137, 0.9482], ["La", 0.3801, 0.7176, 0.5907], ["O", 0.7949, 0.211, 0.8872], ["O", 0.7999, 0.9629, 0.9556], ["O", 0.8585, 0.129, 0.6308], ["La", 0.7301, 0.1845, 0.7774], ["O", 0.7019, 0.2032, 0.4725], ["O", 0.2107, 0.7455, 0.4782], ["La", 0.3126, 0.1791, 0.57], ["O", 0.972, 0.7734, 0.9548], ["O", 0.0945, 0.4064, 0.6659], ["O", 0.37, 0.8681, 0.4382], ["O", 0.0334, 0.6276, 0.5524], ["O", 0.5503, 0.749, 0.956], ["O", 0.6159, 0.6332, 0.4418], ["La", 0.009, 0.0617, 0.5763], ["O", 0.3036, 0.1778, 0.799], ["La", 0.7641, 0.7495, 0.9316], ["La", 0.4894, 0.257, 0.4729], ["Tm", 0.401, 0.8468, 0.9252], ["O", 0.7057, 0.8779, 0.8782], ["O", 0.0969, 0.3307, 0.7835], ["O", 0.121, 0.9809, 0.8061], ["Tm", 0.3258, 0.9141, 0.5005], ["O", 0.8978, 0.6544, 0.6529], ["O", 0.1236, 0.1251, 0.4401], ["O", 0.1253, 0.2194, 0.5976], ["O", 0.8392, 0.3551, 0.7164], ["La", 0.4312, 0.2548, 0.8496], ["O", 0.2498, 0.2053, 0.8838], ["O", 0.2801, 0.2997, 0.4628], ["Tm", 0.1293, 0.139, 0.7712], ["O", 0.8222, 0.6179, 0.8832], ["O", 0.9327, 0.1605, 0.5188], ["O", 0.4398, 0.8146, 0.5346], ["La", 0.6751, 0.0603, 0.9086], ["O", 0.935, 0.1309, 0.8002], ["O", 0.093, 0.5351, 0.74], ["O", 0.5864, 0.4806, 0.8859], ["O", 0.7201, 0.8913, 0.6587], ["O", 0.6552, 0.4616, 0.5333], ["O", 0.6929, 0.383, 0.8014], ["La", 0.8165, 0.3408, 0.6438], ["La", 0.268, 0.5136, 0.4907], ["La", 0.0675, 0.2758, 0.4869], ["O", 0.211, 0.8554, 0.9151], ["La", 0.6696, 0.0588, 0.62], ["O", 0.5453, 0.1242, 0.812], ["La", 0.6963, 0.5706, 0.8313], ["La", 0.1584, 0.6558, 0.9183]]}, "structure_after_r2scan": {"lattice_angstrom": [[11.347, 0.0, 0.0], [0.0, 11.347, 0.0], [0.0, 0.0, 33.423]], "sites_fractional": [["Al", 0.0203, 0.0125, 0.4242], ["Ga", 0.2278, 0.2271, 0.4148], ["Al", 0.9734, 0.4844, 0.4245], ["Ga", 0.2521, 0.7644, 0.4192], ["Al", 0.4704, 0.9816, 0.4224], ["Ga", 0.7699, 0.2678, 0.4271], ["Al", 0.5176, 0.5263, 0.4245], ["Ga", 0.7331, 0.7383, 0.4267], ["As", 0.114, 0.3762, 0.3796], ["As", 0.3781, 0.1257, 0.378], ["As", 0.1176, 0.8758, 0.3787], ["As", 0.3681, 0.6192, 0.3818], ["As", 0.6248, 0.3759, 0.3845], ["As", 0.8739, 0.1249, 0.3838], ["As", 0.6274, 0.8812, 0.3845], ["As", 0.8698, 0.6278, 0.3832], ["Al", 0.9947, 0.2464, 0.339], ["Ga", 0.2483, 0.9972, 0.3379], ["Al", 0.9957, 0.7467, 0.339], ["Ga", 0.2463, 0.4962, 0.3389], ["Al", 0.5044, 0.2545, 0.3389], ["Ga", 0.751, 0.0017, 0.3406], ["Al", 0.4995, 0.751, 0.3415], ["Ga", 0.7483, 0.5003, 0.3399], ["As", 0.1246, 0.125, 0.2971], ["As", 0.3754, 0.375, 0.2971], ["As", 0.1246, 0.625, 0.2971], ["As", 0.3754, 0.875, 0.2971], ["As", 0.6246, 0.125, 0.2971], ["As", 0.8754, 0.375, 0.2971], ["As", 0.6246, 0.625, 0.2971], ["As", 0.8754, 0.875, 0.2971], ["Al", 0.0, 0.0, 0.2546], ["Ga", 0.25, 0.25, 0.2546], ["Al", 0.0, 0.5, 0.2546], ["Ga", 0.25, 0.75, 0.2546], ["Al", 0.5, 0.0, 0.2546], ["Ga", 0.75, 0.25, 0.2546], ["Al", 0.5, 0.5, 0.2546], ["Ga", 0.75, 0.75, 0.2546], ["As", 0.1246, 0.375, 0.2122], ["As", 0.3754, 0.125, 0.2122], ["As", 0.1246, 0.875, 0.2122], ["As", 0.3754, 0.625, 0.2122], ["As", 0.6246, 0.375, 0.2122], ["As", 0.8754, 0.125, 0.2122], ["As", 0.6246, 0.875, 0.2122], ["As", 0.8754, 0.625, 0.2122], ["Al", 0.0, 0.25, 0.1697], ["Ga", 0.25, 0.0, 0.1697], ["Al", 0.0, 0.75, 0.1697], ["Ga", 0.25, 0.5, 0.1697], ["Al", 0.5, 0.25, 0.1697], ["Ga", 0.75, 0.0, 0.1697], ["Al", 0.5, 0.75, 0.1697], ["Ga", 0.75, 0.5, 0.1697], ["As", 0.1246, 0.125, 0.1273], ["As", 0.3754, 0.375, 0.1273], ["As", 0.1246, 0.625, 0.1273], ["As", 0.3754, 0.875, 0.1273], ["As", 0.6246, 0.125, 0.1273], ["As", 0.8754, 0.375, 0.1273], ["As", 0.6246, 0.625, 0.1273], ["As", 0.8754, 0.875, 0.1273], ["Al", 0.9994, 0.0022, 0.0841], ["Ga", 0.25, 0.2496, 0.0845], ["Al", 0.0018, 0.4978, 0.0844], ["Ga", 0.2511, 0.7491, 0.0839], ["Al", 0.5003, 0.0019, 0.0858], ["Ga", 0.7518, 0.2489, 0.0852], ["Al", 0.502, 0.4973, 0.0846], ["Ga", 0.7512, 0.7496, 0.0865], ["As", 0.1196, 0.3665, 0.0403], ["As", 0.3844, 0.1322, 0.0429], ["As", 0.1208, 0.8758, 0.0415], ["As", 0.386, 0.6256, 0.0408], ["As", 0.6235, 0.3682, 0.0428], ["As", 0.882, 0.1335, 0.0405], ["As", 0.6329, 0.8808, 0.0455], ["As", 0.8743, 0.627, 0.044], ["Al", 0.9699, 0.2772, 0.9918], ["Ga", 0.2748, 0.9868, 0.0057], ["Al", 0.0143, 0.7256, 0.0004], ["Ga", 0.2319, 0.5151, 0.0046], ["Al", 0.5282, 0.2281, 0.9958], ["Ga", 0.7368, 0.022, 0.0031], ["Al", 0.4964, 0.7814, 0.0028], ["Ga", 0.7631, 0.4857, 0.0051], ["O", 0.1655, 0.6647, 0.6182], ["O", 0.6264, 0.122, 0.9783], ["La", 0.4849, 0.5171, 0.9414], ["O", 0.3221, 0.3679, 0.6221], ["La", 0.6058, 0.6455, 0.5116], ["La", 0.4709, 0.3564, 0.672], ["Tm", 0.6839, 0.9066, 0.7218], ["O", 0.0126, 0.0244, 0.8814], ["O", 0.7292, 0.0815, 0.7045], ["O", 0.3217, 0.5549, 0.5507], ["La", 0.9926, 0.5459, 0.8157], ["La", 0.9859, 0.7659, 0.6057], ["O", 0.771, 0.7671, 0.4808], ["La", 0.2515, 0.2556, 0.9448], ["La", 0.6588, 0.4744, 0.7361], ["O", 0.0432, 0.2001, 0.7125], ["La", 0.7436, 0.2832, 0.5411], ["La", 0.0248, 0.9876, 0.9452], ["O", 0.0489, 0.9627, 0.6349], ["La", 0.2772, 0.4242, 0.7635], ["O", 0.7156, 0.9679, 0.7852], ["La", 0.9295, 0.0425, 0.6907], ["La", 0.2364, 0.0077, 0.8619], ["O", 0.5363, 0.7028, 0.8044], ["La", 0.4096, 0.1164, 0.7429], ["La", 0.6646, 0.6858, 0.644], ["O", 0.1094, 0.776, 0.7001], ["O", 0.4617, 0.2553, 0.5373], ["O", 0.499, 0.9193, 0.7422], ["La", 0.9966, 0.7432, 0.4941], ["La", 0.2368, 0.92, 0.6653], ["O", 0.1508, 0.6103, 0.8527], ["O", 0.5347, 0.6364, 0.5894], ["O", 0.9884, 0.7583, 0.7935], ["O", 0.3402, 0.0885, 0.6397], ["O", 0.8901, 0.3685, 0.4455], ["O", 0.8985, 0.3667, 0.579], ["La", 0.1654, 0.8352, 0.7688], ["La", 0.179, 0.2426, 0.657], ["O", 0.125, 0.628, 0.99], ["O", 0.1454, 0.3954, 0.5242], ["O", 0.0534, 0.5542, 0.4609], ["La", 0.9047, 0.6908, 0.7251], ["O", 0.3737, 0.6625, 0.9045], ["La", 0.3448, 0.6561, 0.8331], ["O", 0.263, 0.9689, 0.5456], ["O", 0.646, 0.4852, 0.6645], ["O", 0.8753, 0.8859, 0.7297], ["O", 0.2235, 0.0535, 0.9588], ["O", 0.3268, 0.867, 0.8199], ["O", 0.8111, 0.5624, 0.7775], ["O", 0.5527, 0.2553, 0.7236], ["O", 0.6963, 0.5477, 0.9593], ["O", 0.9548, 0.9338, 0.4618], ["O", 0.6313, 0.2879, 0.6118], ["La", 0.0917, 0.4647, 0.5831], ["La", 0.7849, 0.4103, 0.9101], ["La", 0.7919, 0.9869, 0.5021], ["O", 0.4768, 0.9737, 0.8881], ["Tm", 0.9913, 0.3781, 0.7255], ["O", 0.6666, 0.7035, 0.7158], ["La", 0.4549, 0.7161, 0.7312], ["O", 0.9247, 0.8895, 0.549], ["La", 0.5466, 0.9144, 0.8198], ["O", 0.214, 0.0163, 0.7274], ["O", 0.2814, 0.6567, 0.7638], ["O", 0.9445, 0.4123, 0.8681], ["O", 0.3946, 0.4589, 0.8169], ["O", 0.2692, 0.4745, 0.9519], ["O", 0.4577, 0.3038, 0.9581], ["La", 0.1949, 0.602, 0.6829], ["O", 0.3813, 0.8744, 0.9879], ["O", 0.8662, 0.3822, 0.9786], ["La", 0.893, 0.9302, 0.8171], ["O", 0.3599, 0.7509, 0.6663], ["O", 0.4704, 0.036, 0.4714], ["O", 0.4322, 0.5098, 0.7173], ["O", 0.46, 0.477, 0.4696], ["O", 0.7323, 0.0755, 0.5637], ["La", 0.4789, 0.4304, 0.5749], ["O", 0.2991, 0.292, 0.7099], ["La", 0.9733, 0.22, 0.8557], ["O", 0.0329, 0.2125, 0.9502], ["La", 0.3536, 0.7225, 0.5843], ["O", 0.7831, 0.2104, 0.8834], ["O", 0.7978, 0.9612, 0.9556], ["O", 0.8572, 0.154, 0.6359], ["La", 0.7125, 0.1836, 0.7695], ["O", 0.6939, 0.2107, 0.4719], ["O", 0.2152, 0.7497, 0.4743], ["La", 0.3167, 0.141, 0.5722], ["O", 0.969, 0.7683, 0.9524], ["O", 0.058, 0.4161, 0.6634], ["O", 0.3699, 0.8707, 0.4291], ["O", 0.0139, 0.6408, 0.5522], ["O", 0.5526, 0.7509, 0.9549], ["O", 0.616, 0.6325, 0.4396], ["La", 0.9685, 0.0852, 0.5806], ["O", 0.295, 0.2155, 0.7902], ["La", 0.7622, 0.7491, 0.928], ["La", 0.4795, 0.2523, 0.4717], ["Tm", 0.3994, 0.8425, 0.9245], ["O", 0.7327, 0.8921, 0.8726], ["O", 0.0719, 0.3427, 0.785], ["O", 0.1087, 0.0016, 0.8066], ["Tm", 0.3449, 0.8941, 0.4945], ["O", 0.8664, 0.6567, 0.6492], ["O", 0.1213, 0.1206, 0.4388], ["O", 0.1322, 0.2069, 0.588], ["O", 0.8121, 0.3578, 0.7152], ["La", 0.4558, 0.2837, 0.8415], ["O", 0.2826, 0.2085, 0.8812], ["O", 0.2736, 0.2998, 0.4616], ["Tm", 0.1202, 0.1548, 0.7696], ["O", 0.7896, 0.6101, 0.8795], ["O", 0.9177, 0.155, 0.5154], ["O", 0.4548, 0.7779, 0.5233], ["La", 0.6725, 0.0577, 0.908], ["O", 0.9128, 0.1379, 0.7946], ["O", 0.0631, 0.5483, 0.7384], ["O", 0.5774, 0.4399, 0.8865], ["O", 0.677, 0.8902, 0.654], ["O", 0.6442, 0.4604, 0.534], ["O", 0.6421, 0.3683, 0.7993], ["La", 0.8102, 0.371, 0.6417], ["La", 0.2555, 0.5207, 0.4852], ["La", 0.0494, 0.2713, 0.4851], ["O", 0.2116, 0.8506, 0.9102], ["La", 0.6634, 0.0819, 0.6299], ["O", 0.529, 0.1238, 0.8051], ["La", 0.6569, 0.5541, 0.8301], ["La", 0.1571, 0.653, 0.9185]]}, "definitions": "The barrier for holes is the channel's valence edge less the insulator's, and that for electrons is the insulator's conduction edge less the channel's. By our own rule, the glass's valence edge passes over one filled level for every 20 anions, which in oxides usually puts it 0.2 to 0.7 eV under the highest, and with nitrogen can put it further. Its conduction edge passes over up to as many empty levels that are spread over fewer than ten atoms.", "run_times": ["r²SCAN and HSE06 on the channel's crystal in our DFT code (8 atoms): 41 s on 16 vCPUs (AMD EPYC).", "melt, quench and vibrations of the glass with PET-MAD, 6 runs (95 atoms): 990 to 1,668 s each on 4 vCPUs (AMD EPYC, Intel Xeon).", "r²SCAN relaxation of the glass in our DFT code, 6 runs (95 atoms): 172 to 1,456 s each on 16 vCPUs (AMD EPYC, Intel Xeon).", "levels of the glass in our DFT code, once with HSE06 and twice with dielectric-dependent PBE0, 6 runs (95 atoms): 275 to 495 s each on 16 vCPUs (AMD EPYC, Intel Xeon).", "melt and quench of the insulator on the channel with PET-MAD, 10 runs (220 atoms): 492 to 1,166 s each on 16 vCPUs (AMD EPYC, Intel Xeon).", "r²SCAN relaxation of the stack in our DFT code, 10 runs (220 atoms): 289 to 1,068 s each on 16 vCPUs (AMD EPYC, Intel Xeon)."]}